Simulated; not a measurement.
{"title": "Further dissociation, on bare W(110): first MoCl₅ dissociates at its bond to Cl; and in this step the fragment gives Cl to the face", "sort": "further dissociation", "process": "Steps of this sort occur in chemical vapour and atomic layer deposition. These molecules and this surface are one of many combinations that were calculated for comparison, and need not be a working process.", "equation": "MoCl₄* → MoCl₃* + Cl*", "notation": "A star marks what is bound to the surface.", "surface": "bare W(110), carrying the product of MoCl₅ → MoCl₄* + Cl*. Its Mo atom is bonded to four W of the face's own", "molecules": ["MoCl₅, molybdenum pentachloride"], "series": [{"series": "on several surfaces: first MoCl₅ dissociates at its bond to Cl; and in this step the fragment gives Cl to the face", "what_changes": "the surface", "here": "bare W(110)"}, {"series": "on bare W(110): first MCl₅ dissociates at its bond to Cl; and in this step the fragment gives Cl to the face", "what_changes": "the central atom M", "here": "Mo"}, {"series": "on bare W(110): first a precursor of Mo dissociates at its bond to Cl; and in this step the fragment gives Cl to the face", "what_changes": "the rest of the precursor", "here": "MoCl₅"}, {"series": "on bare W(110): MoCl₅ loses one Cl after another, the first as it arrives from the gas", "what_changes": "the number of ligands already lost", "here": 1}], "method": {"slab": "The slab was cut from the bulk crystal, with 4 atomic layers. The lowest 2 are held at the bulk's places. The cell has r²SCAN+rVV10's own lattice constants. For this record DFT relaxed all but the 32 held atoms of the slab's 70 (MoW₆₄Cl₅), in a periodic cell of 10.95 by 10.95 Å at 109° (1.13 nm²) that is 22.5 Å high.", "dft": "Plane-wave PAW DFT in our DFT code, with a cutoff of 510 eV (around which the plane waves fade out), a 3×3 mesh of k-points centred on Γ, Gaussian smearing of 0.2 eV and a dipole correction. Structures were converged on r²SCAN+rVV10's own forces, to 0.03 eV/Å unless a doubt says otherwise, by our optimiser, in which a learned potential only chooses the next point. Each energy is then a single point with a search for lower electronic states, magnetic ones included. The values in rev-vdW-DF2 and RPBE are such single points on r²SCAN+rVV10's structures, and not those methods' own minima or saddles. RPBE has no dispersion term, so can put a state that dispersion binds, as it does a large adsorbed molecule, far too high.", "search": "Paths were searched with the potential PET-MAD (PET-MAD-S 1.6, learned from r²SCAN without spin), with D3(BJ) added. From 12 choices of reacting atoms it relaxed 225 poses with the bonds half made, tried to climb from 26 of them to saddles, and drove the bonds from 20 other starts, and found 31 paths, repeats included. The choices were of these sorts: towards a W atom bonded to one Cl, one Mo and ten W; towards a W atom bonded to one Cl and ten W; towards a W atom bonded to ten W. A second learned potential made 140 further searches for saddles. The path that is given began as the second potential's proposal. 8 of the lowest paths were then tried in DFT. The record gives one that runs downhill from the gas if there is one, and otherwise the lowest, preferring those without side reactions. Each saddle has a negative curvature in DFT, and was followed down on both sides. A lower path, or another reaction altogether, may exist.", "zero_point_terms": "They are harmonic, from the vibrations of 8 atoms at and around the reacting bonds, with all the others held. Each is for r²SCAN+rVV10's own states, and needn't suit a method whose value is between others.", "warnings": "The optimiser's points go through the program's interface for dynamics, which can warn of a trajectory's energy whenever the search jumps to an unrelated structure. A real change of electronic state at a given structure shows against its single point, and is then listed as a doubt."}, "known_errors": ["This sort of step hasn't been checked against measurements. Where 17 of our saddles' energies from the gas were set against experiments, mostly for small molecules on silicon and metals, r²SCAN+rVV10 was off by 0.38 eV on average (70% of their mean size), and too low in 16. On the same structures the error was 0.30 eV (55%) in rev-vdW-DF2, 0.28 eV (51%) in RPBE.", "In 97 random steps of this kind, searched with one potential, a second search with twice the tries found a path more than 0.1 eV lower, or one with no barrier, in 16, where barriers averaged 0.9 eV. Three slower ones hadn't ended, and neither search can find a mechanism that wasn't among its routes.", "On our structures, mostly of non-metals, VASP's single points repeated 133 of r²SCAN+rVV10's barriers to 0.008 eV on average (1% of their mean size), and 159 reaction energies to 0.012 eV (1%). A finer k-mesh moved such values by under 0.01 eV on average (under 1%), and by 0.17 eV at most.", "Energies are electronic ones, extrapolated to no smearing, with no zero-point, thermal or entropy terms and no spin–orbit coupling. They hold for this slab and coverage, and the slab's size wasn't varied for this case."], "doubts": ["Some of these results are doubtful; see the notes after them."], "reacting_bonds": {"site_and_mechanism": "towards a W atom bonded to one Cl, one Mo and ten W", "bonds_to_break": ["Mo65–Cl66"]}, "outcome": "One saddle was found on the path.", "values": [{"quantity": "barrier", "definition": "The energy of the saddle less that of the surface before the step.", "eV": {"r²SCAN+rVV10": 0.09, "rev-vdW-DF2": 0.07, "RPBE": 0.0}, "agreement": "The slab's 2 methods with dispersion span 0.02 eV.", "zero_point_term_to_add_eV": {"r²SCAN+rVV10": -0.01}}, {"quantity": "reverse barrier", "definition": "The energy of the saddle less that of the path's end.", "eV": {"r²SCAN+rVV10": 0.01, "rev-vdW-DF2": 0.02, "RPBE": -0.01}, "agreement": "The slab's 2 methods with dispersion span 0.01 eV.", "zero_point_term_to_add_eV": {"r²SCAN+rVV10": -0.01}}, {"quantity": "reaction energy", "definition": "The energy of the path's end less that of the surface before the step. It's negative where the step releases energy. The product is the minimum in which this path ends, and may not be the lowest.", "eV": {"r²SCAN+rVV10": 0.07, "rev-vdW-DF2": 0.05, "RPBE": 0.01}, "agreement": "The slab's 2 methods with dispersion agree on the sign, and span 0.02 eV.", "zero_point_term_to_add_eV": {"r²SCAN+rVV10": 0.0}}, {"quantity": "reaction energy to the lowest product found", "definition": "The same equation's energy, to the lowest product of a separate search over sites and conformers, which a learned potential proposed and DFT relaxed. No path to that product was calculated. This case's series take this value. Its route or site, before it relaxed: towards a W atom bonded to one Cl, one Mo and ten W. In it Mo65 is bonded to Cl69, Cl66, W52, W63, W51, Cl70 and W64; Cl68 is bonded to W62, W50 and W61.", "eV": {"r²SCAN+rVV10": -0.15, "rev-vdW-DF2": -0.12, "RPBE": -0.12}, "agreement": "The slab's 2 methods with dispersion agree on the sign, and span 0.03 eV, or 20% of r²SCAN+rVV10's value. RPBE, without dispersion, has the same sign as r²SCAN+rVV10."}], "rate_constants": {"about": "log₁₀ of rates in s⁻¹ over one saddle at one site, by harmonic transition-state theory. Each takes its method's energies, and r²SCAN+rVV10's quantum vibrations of the atoms that the zero-point terms cover, with those under 50 cm⁻¹ raised to that. The spread is that of the methods with dispersion. It isn't the whole error, since tunnelling, other paths, anharmonic motion and the other atoms' entropy are left out. None is given where a barrier is too low for the theory, or from a molecule that the method binds by under 3kT. They haven't been checked against measurements, and aren't rates of growth or etching.", "tables": [{"of": "From the surface before the step over the saddle.", "rates": [{"celsius": 100, "log10_per_second": {"r²SCAN+rVV10": 11.3, "rev-vdW-DF2": 11.6, "RPBE": null}, "spread_in_decades": 0.3}, {"celsius": 200, "log10_per_second": {"r²SCAN+rVV10": 11.6, "rev-vdW-DF2": 11.8, "RPBE": null}, "spread_in_decades": 0.2}, {"celsius": 300, "log10_per_second": {"r²SCAN+rVV10": 11.7, "rev-vdW-DF2": 11.9, "RPBE": null}, "spread_in_decades": 0.2}, {"celsius": 400, "log10_per_second": {"r²SCAN+rVV10": 11.9, "rev-vdW-DF2": 12.0, "RPBE": null}, "spread_in_decades": 0.1}]}]}, "states": {"about": "All of these are r²SCAN+rVV10's, unless a key names another method. An atom's number is its place in the cell, and a bonded neighbour is any atom within about 1.3 times the sum of the covalent radii, which at a saddle can be a mere contact. Energies count from the surface before the step, with any arriving gas far away. An imaginary wavenumber is from DFT's curvature along a direction that the optimiser's model gave, so its size is a lower limit. Atoms' moments are Hirshfeld's. A d band's centre is taken from 10 eV below the Fermi level to 5 eV above. The dipole is the whole cell's, and is positive where its positive end is on top.", "in_order": [{"state": "the surface before the step", "is": "a minimum", "energy_eV": 0.0, "lengths_Å": {"Mo65–Cl66": 2.6}, "bonded_neighbours_Å": {"Mo65": "Cl68 2.44, Cl70 2.44, Cl69 2.59, Cl66 2.60, W63 2.49, W51 2.50, W62 3.26, W52 3.29", "Cl66": "W63 2.52, W64 2.75, W59 2.80, Mo65 2.60"}, "bader_charges_e": {"Mo65": 0.8, "Cl66": -0.63}, "work_function_eV": 4.47, "d_band_centres_from_the_fermi_level_eV": {"Mo65": -0.5}, "dipole_e_Å": 0.38}, {"state": "the path's start", "is": "a minimum", "energy_eV": 0.0, "lengths_Å": {"Mo65–Cl66": 2.59}, "other_bonds_since_the_reactants": "W50–Cl69 and W64–Cl66 parted"}, {"state": "the saddle", "is": "a saddle", "energy_eV": 0.09, "lengths_Å": {"Mo65–Cl66": 2.9}, "imaginary_wavenumber_per_cm": 67, "bonded_neighbours_Å": {"Mo65": "Cl68 2.43, Cl70 2.46, Cl69 2.61, Cl66 2.90, W51 2.46, W63 2.48, W62 3.23, W52 3.33", "Cl66": "W59 2.51, W63 2.59, W58 2.91, Mo65 2.90"}, "bader_charges_e": {"Mo65": 0.77, "Cl66": -0.63}, "work_function_eV": 4.55, "dipole_e_Å": 0.33, "other_bonds_since_the_reactants": "W58–Cl66 formed, and W50–Cl69 and W64–Cl66 parted"}, {"state": "the path's end", "is": "a minimum", "energy_eV": 0.07, "lengths_Å": {"Mo65–Cl66": 3.18}, "bonded_neighbours_Å": {"Mo65": "W51 2.42, W63 2.48, W62 3.26, W52 3.28, Cl68 2.43, Cl70 2.44, Cl69 2.67", "Cl66": "W59 2.46, W58 2.61, W63 2.63"}, "bader_charges_e": {"Mo65": 0.73, "Cl66": -0.63}, "moments_muB": {"cell": 0.24, "Mo65": 0.26, "Cl66": 0.0}, "work_function_eV": 4.54, "dipole_e_Å": 0.34, "other_bonds_since_the_reactants": "W58–Cl66 formed, and W50–Cl69 and W64–Cl66 parted"}]}, "structures": {"about": "Positions in Å of the reacting groups and the atoms that hold them, with the vacuum along +z. The slab is periodic in its plane, so two bonded atoms may be printed a cell apart. The minima and saddles are r²SCAN+rVV10's.", "the path's start": "W58 0.90 -2.60 12.59; W59 -0.02 0.01 12.70; W63 2.72 -0.02 12.65; Mo65 4.11 -0.02 14.71; Cl66 1.53 0.12 14.93", "the saddle": "W58 0.92 -2.58 12.63; W59 -0.05 0.03 12.69; W63 2.72 -0.02 12.65; Mo65 4.13 -0.09 14.69; Cl66 1.28 -0.60 14.73", "the path's end": "W58 0.93 -2.58 12.65; W59 -0.08 0.04 12.67; W63 2.72 -0.02 12.68; Mo65 4.20 -0.04 14.68; Cl66 1.14 -0.87 14.61"}, "notes_on_the_results": {"doubts": ["The single point of the path's start has a force of 0.23 eV/Å, where the run that made its structure had 0.01. That run had no spin, and the single point has moments.", "The single point of the path's end has a force of 0.10 eV/Å, where the run that made its structure had 0.02. That run had no spin, and the single point has moments."]}, "run_times": ["search for the lowest product with the learned potential PET-MAD and D3(BJ), 3 runs (70 atoms): 135 to 250 s each on 16 vCPUs (AMD EPYC, Intel Xeon).", "first guesses at the step's saddles with the learned potential PET-MAD and D3(BJ), 2 runs (70 atoms): 239 to 290 s each on 16 vCPUs (AMD EPYC).", "relaxations with a learned potential, and not DFT, 2 runs (70 atoms): 16 to 17 s each on one shared H100.", "checks of the proposed structures with the learned potential PET-MAD and D3(BJ), 3 runs (70 atoms): 18 to 64 s each on 8 vCPUs (AMD EPYC).", "r²SCAN+rVV10 relaxation in our DFT code, with the learned potential PET-MAD choosing the steps, 11 runs (64 to 70 atoms): 97 to 747 s each on 16 vCPUs (AMD EPYC, Intel Xeon).", "r²SCAN+rVV10 single point in our DFT code, with a search for lower electronic states, 12 runs (64 to 70 atoms): 439 to 2,491 s each on 16 vCPUs (AMD EPYC, Intel Xeon).", "r²SCAN+rVV10 relaxation of a molecule in our DFT code, with the learned potential PET-MAD choosing the steps (6 atoms): 71 s on 8 vCPUs (AMD EPYC).", "r²SCAN+rVV10 single point of a molecule in our DFT code, with a search for lower electronic states (6 atoms): 48 s on 8 vCPUs (AMD EPYC).", "r²SCAN+rVV10 relaxation in our DFT code, with the learned potential PET-MAD choosing the steps, 2 runs (70 atoms): 434 to 943 s each on 32 vCPUs (Intel Xeon).", "r²SCAN+rVV10 single point in our DFT code, with a search for lower electronic states, 2 runs (70 atoms): 353 to 488 s each on 32 vCPUs (AMD EPYC, Intel Xeon).", "search for the step's paths with the learned potential PET-MAD and D3(BJ) (70 atoms): 1,246 s on 16 vCPUs (AMD EPYC).", "searches for saddles and their ends with a learned potential, and not DFT, 3 runs (70 atoms): 3 to 23 s each on one shared H100.", "turning groups about their bonds, with no energies: 2 s on 4 vCPUs (AMD EPYC).", "r²SCAN+rVV10 search for saddles and their ends in our DFT code, with the learned potential PET-MAD choosing the steps (70 atoms): 4,056 s on 16 vCPUs (AMD EPYC).", "rev-vdW-DF2 single point in our DFT code, with a search for lower electronic states, 2 runs (70 atoms): 310 to 462 s each on 16 vCPUs (AMD EPYC, Intel Xeon).", "RPBE single point in our DFT code, with a search for lower electronic states, 2 runs (70 atoms): 331 to 474 s each on 16 vCPUs (AMD EPYC, Intel Xeon).", "rev-vdW-DF2 single points on 2 structures in our DFT code, with a search for lower electronic states (70 atoms): 358 s on 32 vCPUs (AMD EPYC).", "RPBE single points on 2 structures in our DFT code, with a search for lower electronic states (70 atoms): 334 s on 32 vCPUs (AMD EPYC).", "r²SCAN+rVV10 force constants by finite differences in our DFT code, 3 runs (70 atoms): 1,510 to 1,610 s each on 16 vCPUs (AMD EPYC)."]}